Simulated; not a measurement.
{"formula": "SrAu6Si2", "space_group": "P4/mmm", "property": "optical response and colour of a metal", "method": {"name": "r²SCAN", "program": "dft", "known_error": "In our tests on 21 metals, its reflectance near 633 nm missed the measured one by 4 percentage points in the median, but by 19 to 28 in copper, TiN and AuAl₂, and in an earlier test by 38 in VN."}, "notes": ["The spectrum is that of independent particles, without local fields or spin–orbit coupling. The free electrons' damping isn't calculated, but taken as 0.1 eV. The transitions between bands are smeared by 0.1 eV, and their lifetimes, which would smooth peaks and dips, are left out.", "A reflectance is a flat surface's at normal incidence, and the colour is that of its mirror reflection in daylight. They and ε are means over polarisations. The film is free-standing and has that mean ε, and the sunlight is AM1.5G. The sphere is far smaller than the wavelength, and a value for a range is a mean over photon energy.", "r²SCAN puts the filled d bands of Au too high, so any transitions from them begin too low, in a true metal by some tenths of an eV.", "The lowest plasmon is taken as the first energy at which ε₁ rises through zero with an ε₂ under 2, or under 5 if that zero is sharp. The strongest peak of energy loss can lie far higher. Over 8 eV ε₁ often grazes zero, so the plasmon can be many eV wide, and another zero could have counted. Its energy hasn't been tested against measurement."], "structure": {"cell": {"a": 4.502, "c": 8.397}, "sites": [["Sr", "1a", 0, 0, 0], ["Au", "1b", 0, 0, 0.5], ["Au", "1d", 0.5, 0.5, 0.5], ["Au", "4i", 0, 0.5, 0.2792], ["Si", "2h", 0.5, 0.5, 0.1467]], "relaxed_in": "r²SCAN", "starting_structure": "a guess, made by putting other elements into a known structure and scaling its cell"}, "values": {"unscreened_plasma_energy_of_free_electrons_eV": 5.31, "least_unscreened_plasma_energy_over_polarisations_eV": 4.25, "polarisation_of_plasmon_and_onset": "across c", "lowest_plasmon_eV": 11.85, "interband_onset_eV": null, "reflectance_percent": {"450 nm": 53, "550 nm": 58, "633 nm": 60, "650 nm": 61}, "permittivity_at_633_nm": {"ε1": -7.2, "ε2": 18}, "interband_ε2": {"0.5 eV": 36, "0.75 eV": 40, "1 eV": 29, "1.25 eV": 32, "1.5 eV": 27, "2 eV": 17, "3 eV": 13, "5 eV": 5.0}, "plasmonic_quality_−ε1/ε2_at_633_nm": 0.4, "colour_CIELAB": {"L*": 81, "a*": -1, "b*": 3, "C*": 4}, "sunlight_absorbed_by_an_opaque_piece_percent": 36, "daylight_through_a_10_nm_film_percent": 26, "width_of_hyperbolic_range_eV": 0.0, "absorption_of_a_small_sphere_in_water_um2_per_um3": {"400 to 700 nm": 18, "700 to 1350 nm": 5.1}, "mean_interband_ε2_from_800_to_2500_nm": 32}, "ground_state": {"method": "r²SCAN", "program": "dft", "energy_above_hull_meV_per_atom": 19, "magnetic_order": "none"}, "notes_on_the_results": {"notes": ["The free electrons' plasma energy is 5.31 eV (5.8 across c and 4.3 along c). The plasmon is given for light polarised across c, where the crystal conducts best. That polarisation's ε₁ first rises through zero at 6.71 eV, but with an ε₂ of 4.1 that is too damped to count as a plasmon. With such a loss a zero counts only if its width is under a fifth of its energy, and this one's width is more than that energy. The lowest zero that is sharp, or has little loss, is the plasmon at 11.85 eV.", "For light polarised across c, the ε₂ of the transitions between bands is already over 1 at 0.3 eV, the lowest energy that is looked at, so no onset is given. A clear window, in which it stays under 1 just above the plasmon, is looked for only where the plasmon lies under 5 eV.", "At 633 nm, by axis, ε is −4.2 + 16i across c and −13 + 21i along c. Depending on the polarisation, it reflects 56% across c and 69% along c, a contrast of 13 points.", "The absorption of a small sphere of it in water has no strong, clear peak between 0.5 and 5 eV, but rises to 86 μm² per μm³ by 5 eV. The sphere's plasmon needs ε₁ near −3.5 and a small ε₂.", "From 5.39 eV to 6.70 eV, ε₁ is negative for one polarisation and positive for another, and that is the widest of several such stretches. But to count as hyperbolic it has to be larger in size than ε₂ in both, and no such range is 0.05 eV wide. Within that stretch it comes nearest at 6.13 eV, where ε is −0.44 + 4.3i across c and 0.42 + 4.2i along c."]}, "run_times": {"this_property": ["r²SCAN single point with independent-particle optics (9 atoms, 384 k-points, 192-point k-mesh for the optics, 124 bands, k·p interpolation between the k-points): 78 s on 4 vCPUs (AMD EPYC)."]}}